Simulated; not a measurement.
{"formula": "Ca2CoAlO5", "space_group": "P1", "property": "relaxed structure and formation energy", "method": {"name": "r²SCAN+U (U = 2.3 eV on Co)", "program": "dft", "known_error": "On oxides and halides with a U in our tests, it missed measured formation enthalpies by 0.03 eV per atom and volumes by 1% on average. Its competing phases and elements may have used any of our builds. Put on one zero, their energies agreed within 0.13 meV per atom in nine of ten, but about one magnetic run in fifty ended in another state."}, "notes": ["A learned potential took the relaxation's first steps, and DFT finished it. No distortion of lower symmetry was looked for, except any that an order of spins or orbitals brings, so the crystal may be unstable against one.", "The hull is built from a list of measured and predicted phases of these elements, in the same method. Most of those were relaxed by a learned potential and then loosely by DFT, which in a few left the potential's cell as it was.", "The energies of the metals with a U, and of O₂, F₂ and Cl₂, each have a shift that is fitted to measured formation enthalpies.", "A label such as Ca1 counts that element's sites, in the structure's order.", "The formation energy is relative to fcc Ca, Co's fitted energy, fcc Al and O₂'s fitted energy.", "In our tests on oxides, the gap in r²SCAN with a U missed measured ones by 0.5 eV on average, and was about as often too wide as too narrow.", "r²SCAN+U can choose the wrong magnetic order, or give one to a crystal that really has none.", "With a U, an order of the d orbitals can distort a crystal far more than it really does."], "caution": "Some of these results are doubtful; see the notes after them.", "values": {"formation_energy_eV_per_atom": -2.756, "energy_above_hull_meV_per_atom": 36, "band_gap_eV": 0.75, "gap_is_direct": false, "least_direct_gap_eV": 0.78, "density_g_per_cm3": 3.86, "volume_Å3_per_atom": 11.75, "magnetic_order": "ferromagnetic", "kind_of_order_is_decided_in_this_method": false, "net_moment_μB_per_formula_unit": 3.0, "dimensions_of_bonding": 3, "is_polar": true, "nearest_neighbours_Å": {"Al–O": 1.73, "Co–O": 1.86, "Ca–O": 2.27}, "neighbours": {"Ca1, Ca2 and Ca4": "8 O at 2.27 to 2.90 Å [more O from 3.32 Å]", "Ca3": "8 O (7 at 2.31 to 2.56 and 1 at 2.91 Å) [1 more O at 3.32 Å]", "Co1": "6 O (4 at 1.86 to 1.94 and 2 at 2.25 to 2.26 Å) [CoO₆ octahedron, uneven bonds, angles 85 to 95°]", "Co2": "6 O at 1.86 to 2.13 Å [CoO₆ octahedron, uneven bonds, angles 86 to 95°]", "Al1 and Al2": "4 O at 1.73 to 1.80 Å [AlO₄ tetrahedron, angles 106 to 120°]", "O1, O6 and O10": "1 Al at 1.73 to 1.75 Å, 1 Co at 2.13 to 2.26 Å and 3 Ca (2 at 2.27 to 2.51 and 1 at 2.82 to 2.91 Å)", "O2, O3, O7 and O8": "2 Co at 1.86 to 2.00 Å (167 to 169° apart) and 4 Ca at 2.40 to 2.59 Å", "O4 and O9": "2 Al at 1.79 to 1.80 Å (130 to 131° apart) and 2 Ca at 2.35 to 2.36 Å", "O5": "1 Al at 1.75 Å, 1 Co at 2.12 Å and 3 Ca (1 at 2.31, 1 at 2.52 and 1 at 2.80 Å)"}, "shortest_distances_of_other_pairs_Å": {"Ca–Co": 3.02, "Ca–Al": 3.2, "Ca–Ca": 3.23, "Al–Al": 3.24, "Co–Al": 3.66, "Co–Co": 3.77}, "lowest_mixture_of_other_formulas": [{"formula": "Ca2Al2O5", "space_group": "Ima2", "share_of_atoms": 0.5, "formation_energy_eV_per_atom": -3.39, "structure_is_from": "the Materials Project"}, {"formula": "CaCo2O4", "space_group": "Pmmn", "share_of_atoms": 0.389, "formation_energy_eV_per_atom": -1.879, "structure_is_from": "the Materials Project"}, {"formula": "CaO", "space_group": "Fm-3m", "share_of_atoms": 0.111, "formation_energy_eV_per_atom": -3.293, "structure_is_from": "the Materials Project"}], "energy_above_that_mixture_meV_per_atom": 36}, "structure": {"cell": {"a": 5.227, "b": 5.532, "c": 8.222, "alpha": 109.07, "beta": 108.2, "gamma": 90.99}, "sites": [["Ca", "1a", 0, 0, 0], ["Ca", "1a", 0.2176, 0.2818, 0.4393], ["Ca", "1a", 0.4938, 0.5603, 0.9978], ["Ca", "1a", 0.715, 0.7196, 0.4395], ["Co", "1a", 0.1158, 0.64, 0.2183], ["Co", "1a", 0.617, 0.14, 0.2186], ["Al", "1a", 0.3223, 0.9662, 0.7223], ["Al", "1a", 0.8215, 0.3147, 0.7162], ["O", "1a", 0.2964, 0.7168, 0.522], ["O", "1a", 0.3478, 0.3874, 0.1916], ["O", "1a", 0.3771, 0.9149, 0.2451], ["O", "1a", 0.4859, 0.2503, 0.7197], ["O", "1a", 0.4933, 0.9359, 0.9333], ["O", "1a", 0.7815, 0.3459, 0.505], ["O", "1a", 0.8523, 0.3721, 0.193], ["O", "1a", 0.8803, 0.8868, 0.2461], ["O", "1a", 0.985, 0.0331, 0.7191], ["O", "1a", 0.9963, 0.5659, 0.9172]], "relaxed_in": "r²SCAN+U (U = 2.3 eV on Co)", "before_relaxation": {"source": "a calculated one from the Materials Project", "space_group": "C2", "cell": {"a": 15.749, "b": 5.255, "c": 5.59, "beta": 110.54}, "sites": [["Ca", "4c", 0.11, 0, 0.0803], ["Ca", "4c", 0.1099, 0.5036, 0.6442], ["Co", "2a", 0, 0.5127, 0], ["Co", "2b", 0, 0.0138, 0.5], ["Al", "4c", 0.249, 0.9691, 0.6738], ["O", "4c", 0.0136, 0.2597, 0.2563], ["O", "4c", 0.0136, 0.7609, 0.2642], ["O", "4c", 0.1445, 0.0387, 0.7102], ["O", "4c", 0.1501, 0.5436, 0.077], ["O", "4c", 0.25, 0.1315, 0.3906]]}}, "notes_on_the_results": {"notes": ["The crystal's relaxation began in space group C2 with 18 atoms in the primitive cell, and didn't keep that symmetry.", "Through its 8 O, each Ca shares faces with 3 Ca and 3 Co, edges with 1 Co and 1 Al, and corners with 9 Ca and 3 Al. Through its 6 O, each Co shares faces with 6 Ca, edges with 2 Ca, and corners with 4 Co (Co–O–Co 167 to 169°) and 2 Al. Through its 4 O, each Al shares edges with 2 Ca, and corners with 6 Ca, 2 Co and 2 Al (Al–O–Al 130 to 131°).", "Another structure of this formula, one from the Materials Project in space group C2, lies 2 meV per atom above the crystal, which counts as a tie, and has nearly the same volume.", "The magnetic order is undecided, since an order that lay near or below parallel spins in rougher runs has no final run on this structure.", "Occupations of the d shells' natural orbitals, out of 1 for each spin, with U = 2.3 eV on Co: Co1, majority 1.00 × 3, 0.99, 0.65 and minority 0.98 × 2, 0.26, 0.15, 0.13; Co2, majority 1.00 × 3, 0.98, 0.96 and minority 0.99, 0.37, 0.22, 0.21, 0.19.", "The electrons with a U may settle in several states, and this is the lowest that a search found in this cell. The orbitals with a U have less symmetry than the starting structure, and the atoms were free to follow.", "The band gap is indirect, from a point near k = (0.11, −0.5, 0.22) to the zone-boundary point k = (0.5, −0.5, 0). Both edges of the gap belong to the majority spin. The least direct gap within one spin lies at the zone-boundary point k = (0.5, −0.5, 0). Here k is in the reciprocal axes of the conventional cell."]}, "run_times": {"relaxation_and_ground_state": ["The learned potential PET-OMat, first guess at the structure, which DFT may not use (18 atoms): 14 s on 4 vCPUs (AMD EPYC).", "r²SCAN+U single point, 39 runs: from 12 s (18 atoms, 72 k-points, light settings) to 5.7 min (36 atoms, 32 k-points, spin-polarised, light settings) on 4 vCPUs, summing to 46 min.", "r²SCAN+U single point, 9 runs (spin-polarised): from 12 s (18 atoms, 72 k-points, light settings) to 4.7 min (36 atoms, 128 k-points) on 16 vCPUs, summing to 10 min.", "r²SCAN+U single point, 5 runs (spin-polarised): from 4 s (36 atoms, 36 k-points, light settings) to 4 s (18 atoms, 245 k-points) on one H100 GPU, summing to 20 s.", "r²SCAN+U search for the lowest filling of the orbitals, 3 runs (spin-polarised, light settings): from 2.2 min (36 atoms, 8 k-points) to 5.3 min (18 atoms, 15 k-points) on 4 vCPUs, summing to 9.8 min.", "r²SCAN+U relaxation, 13 runs: from 13 s (18 atoms, 96 k-points, 7 steps) to 6.2 min (72 atoms, 24 k-points, spin-polarised, 7 steps) on 16 vCPUs, summing to 24 min.", "r²SCAN+U relaxation, 7 runs: from 5 s (18 atoms, 245 k-points, spin-polarised, 2 steps) to 13 s (36 atoms, 48 k-points, spin-polarised, 10 steps) on one H100 GPU, summing to 60 s.", "r²SCAN+U relaxation (18 atoms, 96 k-points, spin-polarised, 5 steps): 95 s on 4 vCPUs (AMD EPYC 9R45).", "r²SCAN+U single point with band energies, 2 runs (18 atoms, 245 k-points, spin-polarised): 5 s (bands at 37 k-points) and 7 s (bands at 366 k-points) on one H100 GPU.", "r²SCAN+U single point with band energies (18 atoms, 245 k-points, bands at 15 k-points, spin-polarised): 50 s on 16 vCPUs (AMD EPYC).", "Together these used 13 vCPU-hours and 92 s of an H100."]}}